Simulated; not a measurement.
{"formula": "K2AgGa3F12", "space_group": "R-3m", "property": "electric field gradients and quadrupole couplings", "method": {"name": "r²SCAN", "program": "dft", "known_error": "In our tests on 74 crystals, 83 quadrupole couplings of various elements lay typically 10% from the measured ones, and within 25% four times in five, though small ones can be far off."}, "notes": ["The gradients are for atoms at rest. Vzz is the tensor's principal value of largest size. A coupling is the size of eQVzz/h, for the isotope's tabulated quadrupole moment Q (Stone, IAEA, INDC(NDS)-0833, 2021). A site's number counts its element's sites in the structure's order.", "The remaining notes are on the crystal's structure and ground state.", "r²SCAN puts Cu's and Ag's filled d levels too high, so such a compound's gap is typically 1 to 2 eV too narrow, and can close."], "values": {"sites": {"K": {"Vzz_1e21_V_per_m2": -0.6, "asymmetry": 0.0, "isotope": "39K", "quadrupole_coupling_size_MHz": 0.88, "highest_NQR_line_MHz": 0.44}, "Ag": {"Vzz_1e21_V_per_m2": 7.48, "asymmetry": 0.0}, "Ga": {"Vzz_1e21_V_per_m2": -8.84, "asymmetry": 0.14, "Vzz_axis": "towards a neighbouring F", "isotope": "69Ga", "quadrupole_coupling_size_MHz": 36.6, "highest_NQR_line_MHz": 18.3}, "F1": {"Vzz_1e21_V_per_m2": 11.3, "asymmetry": 0.4}, "F2": {"Vzz_1e21_V_per_m2": 10.0, "asymmetry": 0.32}}}, "structure": {"cell": {"a": 7.3, "c": 16.916}, "sites": [["K", "6c", 0, 0, 0.3798], ["Ag", "3a", 0, 0, 0], ["Ga", "9d", 0.5, 0, 0.5], ["F", "18h", 0.129, 0.871, 0.1553], ["F", "18h", 0.1504, 0.8496, 0.726]], "relaxed_in": "r²SCAN", "starting_structure": "a calculated one from the Alexandria database"}, "ground_state": {"method": "r²SCAN", "program": "dft", "energy_above_hull_meV_per_atom": 18, "magnetic_order": "none"}, "notes_on_the_results": {"notes": ["Among the atoms of Ga, Vzz lies along 3 different directions.", "By Löwdin's projections, Ga's p orbital along the axis of Vzz holds 0.37 electrons, and the two across it 0.37 each on average. These counts move charge from anions to cations, so they compare only between sites with like neighbours, and to about 0.03 electron. In our tests an imbalance of under 0.2 electron followed the gradient poorly."]}, "run_times": {"this_property": ["r²SCAN single point with electric field gradients (18 atoms, 175 k-points): 18 s on 4 vCPUs (Intel Xeon).", "r²SCAN single point (18 atoms, 175 k-points): 23 s on 4 vCPUs (Intel Xeon).", "Together these used 2.7 vCPU-minutes."]}}